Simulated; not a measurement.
{"material": "amorphous SiO₂/largely crystalline HfO₂ with an oxide layer of 75% Sn and 25% Tm", "family": "dipole layers between amorphous silica and largely crystalline hafnia", "design": {"dopant": "Sn", "codopant": "Tm", "share": 25}, "added_cations_1e14_per_cm2": {"Sn": 5.44, "Tm": 1.81}, "method": "Learned potentials made this structure. NEP89 quenched the two films, and PET-MAD relaxed them, and then, with every mass set to 25 u, melted the middle of the stack at 5000 K, held it at 3200 K for 4.5 ps, cooled it to 1400 K in 9 ps and then to 100 K, and relaxed it. r²SCAN in our DFT code at 500 eV (PAW, Γ point, dipole correction) then relaxed it for up to 12 steps, towards 0.12 eV/Å. Atoms tagged 0 stayed where the potentials put them, and those tagged 2 moved as one body. The undoped stacks' and crystalline oxides' values were calculated beforehand in our DFT code, with the same PAW files. A threshold shift is the vacuum step of a blank, which is the same stack with a layer of HfO₂, less this stack's. The learned potential is poor for open 4f shells, so it melted Lu in place of Tm, and only the DFT relaxation tells the two apart. There Tm is trivalent, with its 4f electrons held in the core, so their levels are left out of the gap.", "check_against_measurements": "This method missed its check: for six elements, differences between mean shifts were 0.32 V off, where 0.25 was allowed and predicting no change gives 0.44. That supports a large change's direction, and not its size. The other quantities are unchecked. No measured shift was compared for Sn. No measured shift was compared for Tm.", "limits": "There is no silicon channel, gate metal or fixed charge, and the layer was put at the interface by hand. The potentials have no explicit long-range electrostatics. PET-MAD's energies favour large dipoles more than r²SCAN's do, so it probably exaggerates differences between layers. The slab's free faces can set its gap. The melt's height is fixed by an assumed volume for each oxide, which the added thickness mostly repeats.", "note": "This is one small glass. Its step scatters from glass to glass by 0.6 to 1.2 V, depending on the layer, so only the mean of many is a prediction. A state's shares are as our DFT code divides it among the atoms, and another division would give other shares.", "caution": "Some of these results are doubtful; see the notes after them.", "zero_of_the_shifts": "The blank only adds HfO₂ to HfO₂, which should shift nothing, yet its vacuum step lies 0.26 ± 0.05 V from that of the stack with no layer, for an unknown cause. So the zero of these shifts is unsure by about that much, and those from the blank were mostly more negative than the measured ones. This layer's mean shift is negative from the blank and positive from the stack with no layer, so the calculation doesn't show which way it moves a threshold.", "threshold_shift_of_all_cells_V": {"mean": -0.07, "standard_error": 0.075, "cells": 117, "mean_from_the_stack_with_no_layer": 0.19}, "r2SCAN": {"vacuum_step_hafnia_less_silica_eV": -1.326, "slab_gap_eV": 2.566, "highest_filled_state_shares": {"O": 0.96, "Si": 0.03, "Hf": 0.01, "Tm": 0.01, "Sn": 0.0}, "lowest_empty_state_shares": {"O": 0.55, "Si": 0.03, "Hf": 0.03, "Tm": 0.0, "Sn": 0.39}, "threshold_shift_V": -0.223, "largest_force_left_eV_per_angstrom": 1.152, "dopants": {"Sn": {"effective_coordination_number": 5.12, "oxygen_bond_angstrom": 2.039, "share_of_its_oxygens_on_Si": 0.31, "share_of_its_oxygens_on_Hf": 0.62}, "Tm": {"effective_coordination_number": 5.91, "oxygen_bond_angstrom": 2.227, "share_of_its_oxygens_on_Si": 0.23, "share_of_its_oxygens_on_Hf": 0.85}}, "Si_O_Si_bridges": 41, "oxygens_on_one_Si": 14, "O_O_bonds": 0}, "structure_from_the_learned_potentials": {"cell_angstrom": [10.5, 10.5, 29.0], "elements": "O O Si O O O O O O O Si O O O Si Si O O Si Si O O Si Si O O Si O Si Si O Si Si Si Si Si O Si Si O Si O Si O O O O O Si O O O O O O Si O O O O O O O Si O O Si O O O O O Hf O O Hf O O O O O Hf Hf Hf O Hf O O O O Hf O O O Hf O O Hf Hf O O O O O O O Hf O O O Hf Hf Hf O O O O O O O O Hf O O O Hf Hf Hf O Hf O Hf O O Hf O O O O Hf Hf Hf O O O O O O Tm O Sn Sn Sn Tm O O O O Sn O Sn O O O Sn O O", "tags": "01011101001011010000100101111100011100000000010100001111011111011111100021121221221111222221221111221121121221112112212122112112122221121122122111111111111111111111111", "positions_angstrom": [[8.918, 8.432, 8.357], [7.273, 2.264, 13.857], [9.775, 1.052, 7.124], [7.687, 9.807, 10.116], [10.117, 8.334, 10.544], [5.142, 0.058, 10.647], [4.837, 8.443, 7.955], [0.91, 7.273, 12.473], [6.283, 1.078, 8.571], [0.777, 1.049, 6.536], [5.195, 9.324, 13.652], [5.702, 6.305, 5.527], [7.02, 1.621, 11.227], [4.59, 6.478, 9.873], [7.134, 6.383, 6.399], [1.43, 1.238, 12.49], [3.78, 4.45, 5.272], [2.109, 9.531, 5.411], [1.842, 8.138, 6.253], [5.511, 2.351, 7.925], [4.36, 9.762, 14.978], [2.535, 3.349, 7.226], [4.111, 5.93, 5.923], [9.344, 4.408, 10.35], [6.579, 3.515, 7.703], [5.995, 0.138, 13.174], [0.283, 1.693, 9.955], [8.777, 6.52, 13.156], [6.314, 1.705, 12.737], [8.591, 8.444, 9.963], [4.159, 5.885, 7.547], [8.142, 3.76, 7.425], [2.794, 3.078, 8.795], [4.108, 3.009, 16.232], [0.574, 7.068, 10.914], [7.677, 6.132, 12.007], [8.94, 2.442, 6.824], [2.239, 0.499, 6.109], [9.228, 8.556, 6.767], [8.087, 7.658, 5.997], [5.133, 6.892, 8.39], [8.111, 5.044, 6.4], [3.501, 2.99, 5.961], [4.367, 2.756, 8.994], [4.866, 2.257, 6.451], [10.177, 3.054, 10.564], [2.849, 6.98, 5.604], [6.218, 5.885, 12.639], [3.508, 9.333, 8.285], [3.264, 0.193, 7.391], [6.653, 6.576, 7.941], [2.259, 8.384, 7.822], [7.759, 7.265, 10.763], [0.774, 5.508, 14.886], [10.32, 5.697, 10.439], [3.787, 9.955, 11.274], [0.204, 7.961, 6.309], [2.612, 4.506, 9.521], [8.151, 4.685, 11.387], [3.643, 5.563, 14.289], [4.235, 8.829, 12.386], [0.657, 1.075, 13.899], [8.663, 4.085, 8.936], [6.589, 0.514, 10.119], [3.131, 9.512, 9.852], [6.097, 8.044, 14.077], [3.15, 5.786, 10.355], [1.768, 1.985, 9.339], [5.189, 1.753, 16.432], [9.102, 10.183, 6.514], [2.8, 1.732, 5.179], [9.939, 0.973, 8.743], [0.061, 8.075, 23.395], [10.472, 5.233, 18.148], [7.164, 5.258, 18.198], [7.06, 2.827, 23.397], [1.866, 2.773, 19.831], [1.814, 4.12, 23.769], [3.561, 1.352, 22.007], [3.656, 0.21, 18.164], [0.059, 9.326, 21.811], [3.561, 2.826, 23.395], [3.52, 9.176, 19.643], [0.059, 9.049, 19.733], [1.912, 0.051, 20.146], [5.49, 6.47, 18.276], [8.811, 1.681, 23.821], [3.561, 6.603, 22.009], [7.062, 6.602, 22.009], [8.809, 9.37, 23.769], [8.811, 5.49, 22.296], [8.734, 10.476, 20.16], [0.062, 6.604, 22.005], [1.81, 1.679, 23.819], [1.788, 1.297, 18.442], [2.006, 8.223, 15.123], [5.219, 2.76, 19.632], [0.088, 3.896, 19.619], [3.561, 8.076, 23.396], [5.31, 1.68, 23.821], [3.256, 2.956, 17.671], [1.857, 8.013, 19.995], [0.06, 1.353, 22.009], [5.186, 4.191, 15.915], [8.819, 5.209, 20.163], [5.311, 6.93, 23.821], [5.663, 5.967, 14.594], [7.06, 9.325, 21.812], [0.06, 4.077, 21.815], [0.089, 0.057, 18.413], [8.866, 1.216, 18.398], [0.073, 1.907, 15.637], [7.062, 8.075, 23.396], [0.006, 7.834, 18.134], [8.914, 2.695, 19.847], [5.306, 4.121, 23.77], [8.807, 4.122, 23.771], [4.967, 2.626, 12.599], [7.061, 1.353, 22.009], [5.377, 5.203, 20.148], [8.813, 6.929, 23.821], [5.311, 0.24, 22.296], [7.244, 7.814, 18.136], [5.217, 7.971, 19.632], [3.56, 4.076, 21.811], [3.55, 4.044, 19.59], [7.128, 3.872, 19.664], [1.809, 0.24, 22.294], [5.333, 10.481, 20.16], [5.31, 5.49, 22.297], [5.31, 9.37, 23.769], [8.809, 0.241, 22.296], [7.06, 4.075, 21.813], [9.491, 3.56, 15.352], [7.091, 9.102, 19.727], [1.809, 9.37, 23.767], [7.07, 10.467, 18.184], [7.216, 2.539, 18.03], [3.561, 9.324, 21.812], [0.061, 2.826, 23.397], [2.88, 9.561, 16.201], [1.81, 5.49, 22.297], [1.809, 6.93, 23.821], [7.342, 4.991, 14.999], [2.032, 6.955, 10.2], [8.918, 1.144, 16.303], [5.616, 7.032, 16.346], [3.128, 8.285, 17.758], [1.752, 6.618, 18.363], [8.814, 7.936, 20.027], [7.342, 8.473, 16.029], [5.48, 1.219, 18.374], [8.906, 6.552, 18.365], [7.26, 2.976, 15.762], [1.691, 0.705, 16.424], [0.149, 2.503, 17.859], [3.188, 5.314, 11.902], [3.678, 5.542, 18.219], [2.006, 6.675, 13.936], [2.793, 0.367, 12.166], [9.294, 5.519, 14.823], [1.883, 2.796, 12.356], [3.076, 2.888, 14.984], [1.807, 5.244, 20.134], [3.428, 3.705, 13.147], [8.793, 6.851, 16.261], [0.446, 0.77, 11.259]]}, "structure_after_r2SCAN": {"cell_angstrom": [10.5, 10.5, 29.0], "elements": "O O Si O O O O O O O Si O O O Si Si O O Si Si O O Si Si O O Si O Si Si O Si Si Si Si Si O Si Si O Si O Si O O O O O Si O O O O O O Si O O O O O O O Si O O Si O O O O O Hf O O Hf O O O O O Hf Hf Hf O Hf O O O O Hf O O O Hf O O Hf Hf O O O O O O O Hf O O O Hf Hf Hf O O O O O O O O Hf O O O Hf Hf Hf O Hf O Hf O O Hf O O O O Hf Hf Hf O O O O O O Tm O Sn Sn Sn Tm O O O O Sn O Sn O O O Sn O O", "tags": "01011101001011010000100101111100011100000000010100001111011111011111100021121221221111222221221111221121121221112112212122112112122221121122122111111111111111111111111", "positions_angstrom": [[8.918, 8.432, 8.357], [7.78, 2.492, 13.525], [9.775, 1.052, 7.124], [7.724, 9.866, 10.153], [10.149, 8.38, 10.532], [5.222, 0.322, 10.706], [4.837, 8.443, 7.955], [1.148, 7.456, 12.382], [6.283, 1.078, 8.571], [0.777, 1.049, 6.536], [5.811, 9.566, 13.563], [5.702, 6.305, 5.527], [7.184, 1.834, 11.01], [4.594, 6.463, 9.878], [7.134, 6.383, 6.399], [1.659, 1.046, 12.341], [3.78, 4.45, 5.272], [2.109, 9.531, 5.411], [1.842, 8.138, 6.253], [5.511, 2.351, 7.925], [4.918, 9.539, 14.912], [2.535, 3.349, 7.226], [4.111, 5.93, 5.923], [9.37, 4.402, 10.34], [6.579, 3.515, 7.703], [6.067, 0.619, 13.121], [0.312, 1.682, 9.931], [9.015, 6.571, 13.044], [6.615, 2.067, 12.539], [8.631, 8.512, 9.947], [4.159, 5.885, 7.547], [8.142, 3.76, 7.425], [2.794, 3.078, 8.795], [4.581, 2.595, 15.992], [0.614, 7.122, 10.88], [7.843, 6.225, 11.956], [8.94, 2.442, 6.824], [2.239, 0.499, 6.109], [9.228, 8.556, 6.767], [8.087, 7.658, 5.997], [5.133, 6.892, 8.39], [8.111, 5.044, 6.4], [3.501, 2.99, 5.961], [4.367, 2.756, 8.994], [4.866, 2.257, 6.451], [10.207, 3.039, 10.575], [2.849, 6.98, 5.604], [6.442, 6.139, 12.762], [3.508, 9.333, 8.285], [3.264, 0.193, 7.391], [6.653, 6.576, 7.941], [2.259, 8.384, 7.822], [7.81, 7.318, 10.719], [1.204, 5.11, 14.118], [10.337, 5.709, 10.517], [4.083, 9.87, 11.29], [0.204, 7.961, 6.309], [2.62, 4.466, 9.597], [8.17, 4.724, 11.38], [3.912, 5.302, 14.251], [4.883, 8.877, 12.351], [0.937, 0.917, 13.755], [8.663, 4.085, 8.936], [6.672, 0.606, 10.083], [3.374, 9.416, 9.898], [7.249, 8.79, 13.936], [3.13, 5.818, 10.301], [1.774, 1.967, 9.287], [5.704, 1.391, 16.187], [9.102, 10.183, 6.514], [2.8, 1.732, 5.179], [9.939, 0.973, 8.743], [0.636, 7.937, 23.089], [11.014, 5.085, 17.802], [7.692, 5.288, 17.91], [7.636, 2.689, 23.092], [2.418, 2.605, 19.587], [2.389, 3.983, 23.463], [4.136, 1.214, 21.702], [4.178, -0.022, 17.931], [0.634, 9.189, 21.506], [4.136, 2.688, 23.09], [4.1, 8.988, 19.397], [0.623, 8.903, 19.435], [2.463, -0.147, 19.86], [5.918, 6.366, 18.016], [9.386, 1.544, 23.516], [4.136, 6.465, 21.704], [7.637, 6.464, 21.703], [9.384, 9.232, 23.464], [9.386, 5.352, 21.991], [9.3, 10.306, 19.878], [0.637, 6.467, 21.7], [2.385, 1.542, 23.514], [2.342, 1.103, 18.215], [2.517, 7.916, 14.953], [5.771, 2.618, 19.408], [0.652, 3.758, 19.33], [4.136, 7.938, 23.091], [5.886, 1.542, 23.515], [3.825, 2.646, 17.461], [2.418, 7.852, 19.639], [0.635, 1.215, 21.703], [5.673, 3.769, 15.718], [9.395, 5.09, 19.823], [5.886, 6.792, 23.516], [5.966, 5.321, 14.458], [7.635, 9.188, 21.507], [0.635, 3.939, 21.509], [0.607, -0.077, 18.161], [9.392, 1.097, 18.208], [0.595, 1.746, 15.524], [7.637, 7.937, 23.09], [0.587, 7.696, 17.802], [9.465, 2.586, 19.6], [5.882, 3.983, 23.464], [9.382, 3.984, 23.466], [5.401, 3.213, 12.598], [7.636, 1.215, 21.704], [5.93, 5.106, 19.793], [9.388, 6.792, 23.516], [5.886, 0.102, 21.991], [7.767, 7.844, 17.509], [5.87, 7.815, 19.362], [4.136, 3.938, 21.506], [4.093, 3.841, 19.33], [7.688, 3.81, 19.373], [2.385, 0.102, 21.988], [5.886, 10.322, 19.863], [5.886, 5.352, 21.991], [5.885, 9.232, 23.464], [9.384, 0.103, 21.991], [7.636, 3.937, 21.508], [9.986, 3.388, 15.194], [7.648, 8.983, 19.398], [2.384, 9.233, 23.462], [7.629, 10.418, 17.958], [7.734, 2.469, 17.803], [4.136, 9.187, 21.506], [0.636, 2.688, 23.092], [3.391, 9.283, 16.02], [2.385, 5.353, 21.991], [2.385, 6.792, 23.516], [7.854, 4.843, 14.926], [2.008, 6.958, 10.036], [9.399, 1.005, 16.104], [6.055, 6.773, 15.841], [3.922, 7.965, 17.504], [2.335, 6.428, 18.041], [9.297, 7.779, 19.59], [7.789, 7.791, 15.518], [5.986, 1.073, 18.16], [9.481, 6.425, 18.025], [7.848, 2.704, 15.558], [2.226, 0.44, 16.208], [0.724, 2.358, 17.624], [3.106, 5.465, 11.928], [4.247, 5.285, 17.875], [2.416, 6.573, 13.55], [2.968, 0.078, 12.202], [9.756, 5.239, 14.414], [2.19, 2.582, 12.114], [3.446, 2.567, 14.828], [2.37, 5.095, 19.799], [3.497, 3.63, 13.087], [9.466, 6.757, 15.817], [0.592, 0.686, 11.165]]}, "notes_on_the_results": {"known_limit": "Where our DFT code holds a lanthanide's 4f shell in the core, it uses pslibrary's PAW files with an added f projector. That projector was set by agreement with VASP, so a repeat in VASP isn't wholly independent. "}, "run_times": ["melt and quench of 2 cells with the learned potential PET-MAD, 64 runs (167 atoms): 2,134 to 5,450 s each on 4 vCPUs (AMD EPYC, Intel Xeon).", "r²SCAN relaxation in our DFT code, 127 runs (167 atoms): 148 to 1,973 s each on 16 vCPUs (AMD EPYC, Intel Xeon).", "HSE06 single point in our DFT code, 4 runs (167 atoms): 492 to 807 s each on 16 vCPUs (AMD EPYC)."]}